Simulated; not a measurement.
{"material": "amorphous SiO₂/largely crystalline HfO₂ with an oxide layer of Lu", "family": "dipole layers between amorphous silica and largely crystalline hafnia", "design": {"dopant": "Lu", "codopant": null, "share": 50}, "added_cations_1e14_per_cm2": {"Lu": 7.26}, "method": "Learned potentials made this structure. NEP89 quenched the two films, and PET-MAD relaxed them, and then, with every mass set to 25 u, melted the middle of the stack at 5000 K, held it at 3200 K for 4.5 ps, cooled it to 1400 K in 9 ps and then to 100 K, and relaxed it. r²SCAN at 500 eV (PAW, Γ point, dipole correction) then relaxed it for up to 12 steps, towards 0.12 eV/Å. Atoms tagged 0 stayed where the potentials put them, and those tagged 2 moved as one body. The undoped stacks' and crystalline oxides' values were calculated beforehand in the DFT code, with the same PAW files. A threshold shift is the vacuum step of a blank, which is the same stack with a layer of HfO₂, less this stack's.", "check_against_measurements": "This method missed its check: for six elements, differences between mean shifts were 0.32 V off, where 0.25 was allowed and predicting no change gives 0.44. That supports a large change's direction, and not its size. The other quantities are unchecked. No measured shift was compared for Lu.", "limits": "There is no silicon channel, gate metal or fixed charge, and the layer was put at the interface by hand. The potentials have no explicit long-range electrostatics. PET-MAD's energies favour large dipoles more than r²SCAN's do, so it probably exaggerates differences between layers. The slab's free faces can set its gap. The melt's height is fixed by an assumed volume for each oxide, which the added thickness mostly repeats.", "note": "This is one small glass. Its step scatters from glass to glass by 0.6 to 1.2 V, depending on the layer, so only the mean of many is a prediction. A state's shares are as the DFT code divides it among the atoms, and another division would give other shares.", "zero_of_the_shifts": "The blank only adds HfO₂ to HfO₂, which should shift nothing, yet its vacuum step lies 0.26 ± 0.05 V from that of the stack with no layer, for an unknown cause. So the zero of these shifts is unsure by about that much, and those from the blank were mostly more negative than the measured ones. This layer's mean shift is negative from the blank and positive from the stack with no layer, so the calculation doesn't show which way it moves a threshold.", "threshold_shift_of_all_cells_V": {"mean": -0.252, "standard_error": 0.076, "cells": 128, "mean_from_the_stack_with_no_layer": 0.013}, "r2SCAN": {"vacuum_step_hafnia_less_silica_eV": -0.967, "slab_gap_eV": 4.384, "highest_filled_state_shares": {"Si": 0.03, "O": 0.89, "Hf": 0.0, "Lu": 0.08}, "lowest_empty_state_shares": {"Si": 0.06, "O": 0.61, "Hf": 0.08, "Lu": 0.25}, "threshold_shift_V": -0.885, "largest_force_left_eV_per_angstrom": 0.101, "dopants": {"Lu": {"effective_coordination_number": 5.35, "oxygen_bond_angstrom": 2.219, "share_of_its_oxygens_on_Si": 0.5, "share_of_its_oxygens_on_Hf": 0.54}}, "Si_O_Si_bridges": 38, "oxygens_on_one_Si": 19, "O_O_bonds": 0}, "structure_from_the_learned_potentials": {"cell_angstrom": [10.5, 10.5, 29.0], "elements": "Si Si Si O O O O O Si O O O O O O O O O Si O Si O O O Si O O O O O Si O Si O O Si Si O Si Si Si O O O Si O O O Si O O Si O Si Si O O O O O O O O Si O O O Si Si O Si Si Hf O O Hf Hf O Hf O O O O O O Hf O Hf O Hf Hf O O Hf Hf O O O O Hf O O Hf O O O O Hf Hf Hf O Hf O O O O O Hf O O O O O Hf O Hf Hf O Hf O O O Hf O Hf O O O O O Hf O O O O Lu Lu O O Lu Lu O O O O Lu O O O Lu O O Lu Lu", "tags": "10100011001001011011010010101011010110001111011001101101000110010101100012212221222112122222121212221112112111221111212111212122111122222121112111111111111111111111", "positions_angstrom": [[5.094, 9.515, 10.625], [5.356, 6.507, 5.824], [5.465, 1.766, 9.192], [4.18, 5.397, 5.663], [1.628, 4.806, 5.592], [1.114, 8.47, 7.758], [5.13, 2.888, 10.341], [4.04, 5.011, 14.713], [8.049, 5.33, 6.036], [6.78, 2.412, 8.489], [6.217, 10.246, 14.363], [6.089, 2.103, 5.972], [2.906, 4.525, 7.888], [8.748, 0.298, 15.552], [0.042, 10.028, 5.96], [8.462, 3.182, 11.511], [1.579, 7.871, 11.403], [6.75, 5.894, 5.231], [2.964, 5.57, 9.124], [5.894, 9.266, 11.995], [1.043, 8.726, 6.166], [5.429, 8.201, 9.727], [2.514, 9.02, 5.607], [9.442, 9.755, 8.292], [0.422, 1.189, 9.573], [4.476, 9.098, 7.51], [3.476, 9.66, 10.815], [7.927, 3.803, 6.544], [1.565, 10.29, 12.568], [8.487, 1.21, 6.741], [8.443, 4.652, 10.892], [1.456, 1.925, 10.502], [0.017, 8.71, 8.916], [3.675, 2.674, 13.603], [3.513, 2.834, 5.951], [9.729, 6.829, 14.756], [8.829, 1.63, 11.668], [0.571, 7.324, 5.506], [4.574, 1.642, 6.324], [4.758, 7.742, 8.344], [6.954, 10.102, 12.941], [9.414, 1.202, 10.183], [5.659, 0.364, 9.952], [7.443, 0.903, 12.076], [0.358, 5.767, 5.945], [4.978, 4.694, 12.426], [0.824, 9.841, 9.954], [5.62, 6.753, 7.407], [9.351, 6.058, 8.471], [1.649, 5.529, 10.016], [8.956, 4.789, 9.361], [4.083, 9.208, 5.93], [4.328, 5.297, 9.983], [3.63, 4.271, 13.324], [9.804, 0.37, 7.164], [9.749, 7.38, 9.383], [4.896, 7.964, 5.205], [0.142, 5.61, 7.566], [4.504, 1.344, 7.928], [9.96, 1.383, 12.791], [2.269, 4.635, 12.527], [0.369, 1.413, 7.868], [4.37, 0.25, 5.506], [5.355, 4.431, 10.844], [9.456, 5.36, 5.209], [9.505, 5.527, 11.716], [3.315, 7.041, 8.511], [1.946, 9.41, 11.286], [8.235, 1.465, 16.496], [8.207, 6.273, 7.357], [3.06, 4.377, 6.264], [7.349, 2.369, 6.953], [6.289, 7.595, 18.095], [9.883, 5.126, 23.739], [6.386, 7.933, 23.794], [8.243, 10.068, 19.512], [1.136, 9.084, 23.363], [9.885, 10.376, 23.74], [8.133, 3.834, 23.368], [1.227, 0.564, 15.28], [1.135, 7.614, 21.972], [1.133, 5.09, 21.781], [2.883, 5.127, 23.734], [2.979, 3.812, 19.943], [10.049, 5.902, 16.063], [2.885, 1.251, 22.264], [3.027, 2.171, 16.419], [8.136, 9.083, 23.367], [6.381, 2.684, 23.795], [6.384, 1.247, 22.27], [1.134, 3.834, 23.362], [8.132, 2.363, 21.981], [6.279, 3.772, 20.044], [2.885, 6.501, 22.264], [7.946, 5.075, 19.677], [4.643, 10.34, 21.782], [1.243, 3.535, 18.052], [2.885, 7.937, 23.79], [4.64, 5.091, 21.783], [4.635, 3.834, 23.365], [0.99, 3.237, 14.435], [2.891, 6.282, 20.147], [1.054, 10.268, 19.677], [8.135, 7.614, 21.978], [6.386, 9.008, 19.646], [10.011, 8.947, 19.354], [8.134, 5.087, 21.784], [6.412, 2.334, 18.595], [0.93, 6.024, 11.85], [0.936, 2.43, 16.112], [4.637, 7.615, 21.976], [9.882, 1.248, 22.267], [1.641, 8.745, 17.337], [1.267, 6.387, 18.201], [2.801, 9.029, 19.876], [6.348, 6.343, 20.059], [8.134, 10.338, 21.785], [2.915, 7.586, 18.476], [6.384, 5.124, 23.741], [9.886, 0.862, 20.169], [8.047, 3.634, 18.32], [7.93, 6.238, 17.968], [1.133, 10.34, 21.78], [2.967, 2.375, 18.543], [9.888, 7.936, 23.79], [4.642, 10.118, 19.653], [4.638, 9.084, 23.365], [1.132, 2.363, 21.973], [1.245, 4.974, 19.562], [4.413, 8.941, 17.863], [6.422, 0.989, 20.118], [9.866, 5.695, 20.032], [6.386, 6.498, 22.268], [4.635, 2.365, 21.975], [9.884, 6.499, 22.266], [6.385, 10.374, 23.743], [2.886, 10.377, 23.733], [9.346, 2.65, 16.272], [2.882, 2.687, 23.788], [2.891, 1.061, 20.168], [4.654, 4.965, 19.655], [4.754, 3.558, 17.977], [9.885, 2.686, 23.792], [1.548, 0.849, 18.023], [0.351, 6.824, 13.63], [2.799, 10.363, 16.603], [5.99, 6.114, 14.485], [4.613, 1.025, 18.214], [7.962, 8.846, 17.659], [7.581, 8.944, 15.432], [1.63, 2.085, 12.749], [9.8, 8.346, 15.453], [6.858, 5.049, 10.817], [8.102, 0.992, 18.083], [8.324, 9.268, 13.284], [4.855, 3.126, 15.693], [8.135, 6.587, 14.456], [6.056, 7.523, 16.047], [4.556, 6.346, 18.152], [10.249, 10.076, 14.029], [6.548, 4.474, 15.472], [6.694, 2.047, 16.418], [10.096, 7.669, 17.567], [8.379, 4.64, 16.45]]}, "structure_after_r2SCAN": {"cell_angstrom": [10.5, 10.5, 29.0], "elements": "Si Si Si O O O O O Si O O O O O O O O O Si O Si O O O Si O O O O O Si O Si O O Si Si O Si Si Si O O O Si O O O Si O O Si O Si Si O O O O O O O O Si O O O Si Si O Si Si Hf O O Hf Hf O Hf O O O O O O Hf O Hf O Hf Hf O O Hf Hf O O O O Hf O O Hf O O O O Hf Hf Hf O Hf O O O O O Hf O O O O O Hf O Hf Hf O Hf O O O Hf O Hf O O O O O Hf O O O O Lu Lu O O Lu Lu O O O O Lu O O O Lu O O Lu Lu", "tags": "10100011001001011011010010101011010110001111011001101101000110010101100012212221222112122222121212221112112111221111212111212122111122222121112111111111111111111111", "positions_angstrom": [[5.098, 9.511, 10.584], [5.356, 6.507, 5.824], [5.471, 1.753, 9.186], [4.18, 5.397, 5.663], [1.628, 4.806, 5.592], [1.114, 8.47, 7.758], [5.107, 2.86, 10.334], [4.011, 4.814, 14.746], [8.049, 5.33, 6.036], [6.78, 2.412, 8.489], [6.207, 10.108, 14.354], [6.089, 2.103, 5.972], [2.906, 4.525, 7.888], [8.735, 0.051, 15.478], [0.042, 10.028, 5.96], [8.506, 3.119, 11.51], [1.618, 7.807, 11.294], [6.75, 5.894, 5.231], [2.986, 5.563, 9.12], [5.832, 9.256, 11.978], [1.043, 8.726, 6.166], [5.452, 8.186, 9.714], [2.514, 9.02, 5.607], [9.442, 9.755, 8.292], [0.398, 1.167, 9.568], [4.476, 9.098, 7.51], [3.474, 9.662, 10.706], [7.927, 3.803, 6.544], [1.597, 10.169, 12.526], [8.487, 1.21, 6.741], [8.453, 4.59, 10.888], [1.424, 1.896, 10.51], [0.017, 8.71, 8.916], [3.662, 2.549, 13.507], [3.513, 2.834, 5.951], [9.647, 6.684, 14.608], [8.816, 1.552, 11.674], [0.571, 7.324, 5.506], [4.574, 1.642, 6.324], [4.758, 7.742, 8.344], [6.931, 10.03, 12.921], [9.39, 1.142, 10.175], [5.697, 0.346, 9.919], [7.409, 0.874, 12.104], [0.358, 5.767, 5.945], [4.914, 4.642, 12.42], [0.829, 9.832, 9.937], [5.62, 6.753, 7.407], [9.351, 6.058, 8.471], [1.667, 5.471, 10.0], [8.932, 4.785, 9.351], [4.083, 9.208, 5.93], [4.359, 5.294, 9.967], [3.583, 4.157, 13.327], [9.804, 0.37, 7.164], [9.75, 7.377, 9.381], [4.896, 7.964, 5.205], [0.142, 5.61, 7.566], [4.504, 1.344, 7.928], [9.949, 1.224, 12.773], [2.229, 4.614, 12.576], [0.369, 1.413, 7.868], [4.37, 0.25, 5.506], [5.341, 4.395, 10.847], [9.456, 5.36, 5.209], [9.528, 5.455, 11.703], [3.315, 7.041, 8.511], [1.971, 9.348, 11.209], [8.238, 1.202, 16.442], [8.207, 6.273, 7.357], [3.06, 4.377, 6.264], [7.349, 2.369, 6.953], [6.271, 7.265, 18.015], [9.858, 4.725, 23.657], [6.361, 7.532, 23.712], [8.204, 9.73, 19.417], [1.112, 8.683, 23.281], [9.86, 9.975, 23.658], [8.109, 3.432, 23.286], [1.201, 0.293, 15.201], [1.11, 7.213, 21.891], [1.108, 4.689, 21.699], [2.859, 4.725, 23.653], [2.967, 3.452, 19.864], [9.943, 5.648, 15.832], [2.86, 0.85, 22.183], [3.048, 1.833, 16.34], [8.112, 8.682, 23.286], [6.357, 2.282, 23.713], [6.359, 0.846, 22.188], [1.109, 3.433, 23.281], [8.107, 1.962, 21.899], [6.252, 3.416, 19.977], [2.861, 6.099, 22.183], [7.93, 4.739, 19.6], [4.618, 9.938, 21.7], [1.245, 3.19, 17.974], [2.861, 7.535, 23.708], [4.615, 4.69, 21.701], [4.61, 3.433, 23.283], [1.024, 3.024, 14.448], [2.86, 5.92, 20.045], [1.023, 9.922, 19.596], [8.11, 7.212, 21.897], [6.341, 8.649, 19.566], [9.99, 8.617, 19.242], [8.109, 4.686, 21.703], [6.4, 2.001, 18.545], [0.942, 5.976, 11.809], [0.946, 2.134, 16.082], [4.612, 7.214, 21.895], [9.858, 0.847, 22.186], [1.612, 8.392, 17.208], [1.214, 6.034, 18.111], [2.753, 8.659, 19.782], [6.32, 5.984, 19.977], [8.109, 9.937, 21.703], [2.876, 7.237, 18.373], [6.359, 4.723, 23.66], [9.864, 0.514, 20.081], [8.048, 3.307, 18.263], [7.913, 5.912, 17.88], [1.108, 9.938, 21.699], [2.978, 2.021, 18.475], [9.863, 7.535, 23.709], [4.607, 9.766, 19.568], [4.614, 8.683, 23.284], [1.108, 1.962, 21.892], [1.225, 4.624, 19.484], [4.368, 8.626, 17.782], [6.429, 0.618, 20.042], [9.85, 5.348, 19.965], [6.361, 6.097, 22.187], [4.61, 1.964, 21.893], [9.859, 6.098, 22.184], [6.36, 9.973, 23.662], [2.861, 9.976, 23.651], [9.366, 2.369, 16.235], [2.858, 2.285, 23.707], [2.874, 0.692, 20.082], [4.631, 4.622, 19.568], [4.749, 3.253, 17.888], [9.86, 2.285, 23.71], [1.55, 0.503, 17.942], [0.313, 6.896, 13.522], [2.768, 10.018, 16.491], [5.972, 5.895, 14.373], [4.641, 0.717, 18.17], [7.921, 8.541, 17.586], [7.53, 8.707, 15.358], [1.616, 1.912, 12.74], [9.72, 8.143, 15.412], [6.86, 4.968, 10.871], [8.077, 0.677, 18.004], [8.286, 9.162, 13.175], [4.859, 2.883, 15.638], [8.061, 6.535, 14.236], [6.024, 7.263, 15.969], [4.538, 6.025, 18.075], [10.23, 9.835, 13.942], [6.577, 4.228, 15.302], [6.718, 1.828, 16.353], [10.078, 7.35, 17.459], [8.351, 4.322, 16.375]]}, "run_times": ["melt and quench of 2 cells with the learned potential PET-MAD, 64 runs (164 atoms): 2,737 to 4,659 s each on 4 vCPUs (AMD EPYC, Intel Xeon).", "r²SCAN relaxation, 128 runs (164 atoms): 130 to 1,307 s each on 16 vCPUs (AMD EPYC, Intel Xeon).", "HSE06 single point, 4 runs (164 atoms): 473 to 563 s each on 16 vCPUs (AMD EPYC)."]}